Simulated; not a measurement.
{"formula": "W3MoSe8", "space_group": "P-6m2", "property": "band gap under pressure", "method": {"name": "r²SCAN+rVV10, from cells of slightly less and more volume with the shape and atoms relaxed, at 0 K", "program": "dft", "known_error": "In our tests of r²SCAN on nine mostly stiff crystals without moments, the gap's dE/d ln V was on average 1.0 eV from the measured one and its dE/dP 7 meV per GPa, though a soft crystal's error per GPa can be many times that."}, "notes": ["Its molecules, chains or layers are only weakly bound to one another, so the modulus, and any slope per GPa, is rough.", "The slopes leave out spin–orbit coupling, which can change them."], "caution": "Some of these results are doubtful; see the notes after them.", "structure": {"cell": {"a": 3.301, "c": 26.271}, "sites": [["W", "1a", 0, 0, 0], ["W", "2h", "1/3", "2/3", 0.2502], ["Mo", "1b", 0, 0, 0.5], ["Se", "2g", 0, 0, 0.1869], ["Se", "2g", 0, 0, 0.3136], ["Se", "2h", "1/3", "2/3", 0.0634], ["Se", "2h", "1/3", "2/3", 0.4369]], "relaxed_in": "r²SCAN+rVV10", "starting_structure": "an ordered model of a disordered alloy, made by putting other elements into a structure from the Materials Project or the Crystallography Open Database and relaxing it with the learned potential PET-OMat"}, "values": {"gap_slope_with_pressure_meV_per_GPa": null, "gap_slope_with_log_volume_eV": null, "least_direct_gap_slope_with_log_volume_eV": -0.89, "hydrostatic_bulk_modulus_GPa": 39.0}, "ground_state": {"method": "r²SCAN+rVV10", "program": "dft", "energy_above_hull_meV_per_atom": 1, "band_gap_eV": 1.04, "band_gap_with_spin_orbit_eV": 0.97, "magnetic_order": "none"}, "notes_on_the_results": {"notes": ["With 2% less and more volume (steps of 0.02 in ln V), and the shape and atoms relaxed, the pressure changes by +0.88 and −0.68 GPa, which is a bulk modulus of 39.0 GPa. Each 1% of volume changes a by 0.12% and c by 0.76%.", "The r²SCAN+rVV10 gap changes by −67 meV when squeezed and by +45 meV when stretched. Those make no single slope, as the bottom of the conduction bands moves to another k-point when stretched. The squeezed side alone gives a dE/d ln V of 3.35 eV and the stretched side 2.26, and neither counts as a result.", "The least direct gap changes by +17 meV when squeezed and by −19 meV when stretched, so its dE/d ln V is −0.89 eV and its dE/dP is 22.9 meV per GPa.", "A slope of under 1 eV in the volume is within the method's error, so even its sign is unsure.", "The remaining notes are on the crystal's structure and ground state.", "At its size, the gap in r²SCAN+rVV10 is typically 20 to 40% too narrow, by our tests, and can be under half the real one."]}, "run_times": {"this_property": ["r²SCAN+rVV10 relaxation in a fixed cell, 5 runs (12 atoms, 242 k-points): from 10 s (1 step) to 28 s (4 steps) on 16 vCPUs, summing to 1.7 min.", "r²SCAN+rVV10 single point with band energies (12 atoms, 200 k-points, bands at 32 k-points): 11 s on 16 vCPUs (AMD EPYC).", "r²SCAN+rVV10 single point with band energies, 2 runs (12 atoms, 49 k-points, bands at 32 k-points): 23 to 25 s each on 4 vCPUs (AMD EPYC).", "Together these used 33 vCPU-minutes."]}}